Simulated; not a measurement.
{"material": "P6₃/mcm Mn₅Ge₃(0001) on R-3m Sb(0001)", "family": "joints between two conductors", "design": {"substrate": "Sb", "film": "Mn5Ge3", "fit": 1}, "method": "One abrupt interface between two stoichiometric slabs in vacuum, at 0 K, with the film strained to the substrate. Indices are on the axes of each space group's standard setting. Each crystal was relaxed beforehand in r²SCAN+rVV10 in VASP. The learned potential PET-MAD ranked its faces and endings, and with D3 chose the arrangement, and but for magnetic metals and some other magnets set the film's thinning and inner displacements and each slab's far face, which DFT holds as they are. r²SCAN+rVV10 in our DFT code (PAW, 480 eV, dipole correction) relaxed up to 6 Å on each side of the interface, and the same atoms of each slab alone, for up to three pairs of endings. The values are those of the pair with the highest work of separation less the cost of its two cuts, which is the potential's less what the bare slabs gain in DFT.", "check_against_measurements": {"summary": "The works were compared with published values for 30 pairs. The 6 pairs of solid elements, whose values rest on estimated surface energies, were 0.27 J/m² off (root mean square), but the 24 of a metal on a carbide, nitride or boride, mostly measured as liquid drops and then raised by 28% (the median by which the solid metals' calculated surface energies exceed their liquids' measured surface tensions), were 1.3 J/m² too high on average, and their differences hardly beat predicting none (1.15 against 1.26 J/m²). The work functions of 41 faces, nearly all of elements, were 0.31 eV off, and 0.11 eV too low on average. Works between other compounds, and the distance, are unchecked. About a fifth of the library was added after this comparison: most of its magnets, ordered alloys and semimetals, every crystal of over 24 atoms, and those with Pr, Nd or a noble gas.", "properties": {"work of separation": {"bar": "missed, with an error in a change of 1.18 J/m², against a bar of 0.45 and 1.44 for predicting no change", "least_change_taken_as_resolved": "1.45 J/m²"}, "contact potential": {"bar": "missed, with an error in a change of 0.41 eV, against a bar of 0.30 and 0.82 for predicting no change", "least_change_taken_as_resolved": "0.45 eV"}}}, "warnings": ["r²SCAN often makes a magnetic metal's moments too large, as it may Mn₅Ge₃'s.", "Nothing tests how far the two crystals would react in time, or whether this interface could be grown. Other faces, endings or oxygen contents can give very different values."], "caution": "Some of these results are doubtful; see the notes after them.", "substrate": {"formula": "Sb", "space_group": "R-3m", "lattice_lengths_A": [4.33, 4.33, 11.337], "face": "(0001)", "cells_in_the_ending": 1, "outer_planes_before_relaxing": "Sb, Sb at 1.5 Å", "bare_work_function_eV": 4.27}, "film": {"formula": "Mn5Ge3", "space_group": "P6_3/mcm", "lattice_lengths_A": [7.166, 7.166, 4.981], "face": "(0001)", "cells_in_the_ending": 1, "outer_planes_before_relaxing": "Mn₂, Mn₃Ge₃ at 1.2 Å, Mn₂ at 2.5 Å", "on_the_relaxed_bare_face": "each element's outermost atom lies at a depth of 0.0 Å for Mn and 1.1 Å for Ge", "note": "The lattice lengths are the unstrained crystal's, and the bare levels the strained film's.", "bare_work_function_eV": 3.63}, "fit": "1 cell of Mn₅Ge₃(0001) on 3 of Sb(0001), with [2-1-10] along [10-10], in 48.7 Å² and 64 atoms; the film is strained by +4.7% and +4.7% in the plane and −5.1% along its normal", "values": {"work_of_separation_J_per_m2": 1.31, "shortest_distance_across_A": 2.74, "contact_potential_eV": -0.63}, "standard_errors": {}, "definitions": {"work_of_separation_J_per_m2": "The energy to part the interface into two relaxed slabs, with the film still strained.", "shortest_distance_across_A": "The shortest distance between an atom of the substrate and one of the film.", "contact_potential_eV": "The film's work function less the substrate's, on the bare faces that join."}, "search": ["the learned potential PET-MAD, with D3's dispersion, relaxed 48 placings of 3 pairs of endings, and has a work of separation of 2.50 J/m² for this one", "Sb ends, before relaxing and in one cell of its face, in Sb, Sb at 1.5 Å", "Mn₅Ge₃ ends, before relaxing and in one cell of its face, in Mn₂, Mn₃Ge₃ at 1.2 Å, Mn₂ at 2.5 Å", "the potential has no spin, and was given V in place of Mn", "in the search, magnetic Mn₅Ge₃ kept its bulk's structure throughout"], "other_endings": ["in the same DFT with Mn₅Ge₃ ending in Mn, Mn₃Ge₃ at 1.2 Å, Mn₂ at 2.5 Å (the cut goes through a plane of Mn₂, and leaves it partly filled, with Mn), which ranks 0.25 J/m² behind: contact potential −0.13 eV and work of separation 1.05 J/m², with a bare work function of 4.13 eV for Mn₅Ge₃ and Mn–Sb nearest across (its joined cell's furthest atom, of Mn, moved 0.42 Å)", "in the same DFT with Mn₅Ge₃ ending in Mn₃Ge₃, Mn₂ at 1.2 Å, Mn₃Ge₃ at 2.5 Å, which ranks 0.45 J/m² behind: contact potential +0.34 eV and work of separation 0.91 J/m², with a bare work function of 4.61 eV for Mn₅Ge₃ and Mn–Sb nearest across (its joined cell's furthest atom, of Mn, moved 0.40 Å)"], "bonding": "shortest distance across 2.74 Å (Mn–Sb, the film's atom first); contacts within 1.17 times their covalent radii and 0.7 Å of both atoms' shortest: Mn–Sb 22.6 per nm² at 2.74–2.86 Å", "magnetism": ["bulk Mn₅Ge₃ is ferromagnetic, with 2.8 to 3.5 µB on Mn and 15.3 µB for each formula unit, which came lowest from 7 collinear starts in VASP's r²SCAN before it was relaxed, by 80 meV for each magnetic atom; longer and non-collinear orders weren't tried, and the real crystal's may differ", "in our DFT code's spheres, which differ from VASP's, its magnetic atoms nearest the interface have 3.5 µB on Mn, against 4.1 µB on Mn at the bare face; inside the slab they have 3.6 µB on Mn", "with spins started as in the bulk, the joined cell has 84.2 µB, and its parts 88.8"], "moments_of_the_structures_atoms_bohr_magnetons": [0.01, -0.0, 0.01, -0.0, 0.03, -0.0, 0.0, -0.06, 0.01, -0.0, 0.01, -0.0, 0.03, -0.0, 0.12, -0.06, 0.01, -0.0, 0.01, -0.0, 0.03, -0.0, 0.0, -0.06, 3.91, 3.91, 3.91, -0.23, -0.23, -0.23, 3.13, 3.13, 3.58, 3.58, 3.58, -0.18, -0.18, -0.18, 2.66, 2.66, 3.61, 3.61, 3.61, -0.2, -0.2, -0.2, 3.08, 3.08, 3.67, 3.67, 3.67, -0.19, -0.19, -0.19, 3.02, 3.02, 3.58, 3.59, 3.59, -0.16, -0.16, -0.16, 3.51, 3.51], "structure": {"cell_A": [[0.0, 7.499, 0.0], [-6.494, -3.75, 0.0], [0.0, 0.0, 38.4]], "symbols": "Sb Sb Sb Sb Sb Sb Sb Sb Sb Sb Sb Sb Sb Sb Sb Sb Sb Sb Sb Sb Sb Sb Sb Sb Mn Mn Mn Ge Ge Ge Mn Mn Mn Mn Mn Ge Ge Ge Mn Mn Mn Mn Mn Ge Ge Ge Mn Mn Mn Mn Mn Ge Ge Ge Mn Mn Mn Mn Mn Ge Ge Ge Mn Mn", "substrate_atoms": 24, "positions_from_the_learned_potential_A": [[-4.33, 0.01, 6.78], [-2.16, 1.25, 8.29], [-4.32, 2.5, 10.61], [-2.16, 3.75, 12.1], [-2.16, 1.25, 14.36], [-4.33, 2.49, 15.88], [-4.33, 0.0, 18.12], [-2.0, 1.15, 19.6], [-6.49, -3.74, 6.78], [-4.33, -2.49, 8.29], [-6.49, -1.25, 10.61], [-4.33, -0.0, 12.1], [-4.33, 5.0, 14.36], [-0.0, 2.49, 15.88], [-0.0, 0.0, 17.81], [-4.49, 4.9, 19.6], [-2.16, 3.75, 6.78], [-6.49, 1.25, 8.29], [-2.16, -1.25, 10.61], [-0.0, 7.5, 12.1], [-6.49, 1.25, 14.36], [-2.17, 6.24, 15.88], [-2.16, 3.75, 18.12], [-0.0, 5.18, 19.6], [-0.0, 5.68, 31.62], [-1.57, 0.89, 31.62], [-4.93, 4.64, 31.62], [-0.0, 2.95, 31.62], [-3.93, 2.26, 31.62], [-2.57, 6.0, 31.62], [-4.33, -0.01, 30.43], [-2.17, 3.74, 30.43], [-0.0, 1.8, 29.25], [-4.93, 2.83, 29.25], [-1.57, 6.58, 29.25], [-0.0, 4.52, 29.25], [-2.57, 1.47, 29.25], [-3.93, 5.22, 29.25], [-2.17, 3.74, 28.07], [-4.33, -0.01, 28.07], [-0.0, 5.68, 26.89], [-1.57, 0.89, 26.89], [-4.93, 4.64, 26.89], [-0.0, 2.95, 26.89], [-3.93, 2.26, 26.89], [-2.57, 6.0, 26.89], [-4.33, -0.01, 25.71], [-2.17, 3.74, 25.71], [-0.0, 1.8, 24.53], [-4.93, 2.83, 24.53], [-1.57, 6.58, 24.53], [-0.0, 4.52, 24.53], [-2.57, 1.47, 24.53], [-3.93, 5.22, 24.53], [-2.17, 3.74, 23.35], [-4.33, -0.01, 23.35], [-0.0, 5.68, 22.16], [-1.57, 0.89, 22.16], [-4.93, 4.64, 22.16], [-0.0, 2.95, 22.16], [-3.93, 2.26, 22.16], [-2.57, 6.0, 22.16], [-4.33, -0.01, 20.98], [-2.17, 3.74, 20.98]], "relaxed_positions_A": [[-4.33, 0.01, 6.78], [-2.16, 1.25, 8.29], [-4.32, 2.5, 10.61], [-2.16, 3.75, 12.1], [-2.16, 1.25, 14.36], [-4.34, 2.5, 15.9], [-4.33, 0.0, 18.13], [-2.02, 1.16, 19.66], [-6.49, -3.74, 6.78], [-4.33, -2.49, 8.29], [-6.49, -1.25, 10.61], [-4.33, 0.0, 12.1], [-4.33, 5.0, 14.36], [-0.0, 2.49, 15.9], [0.0, 0.0, 17.91], [-4.49, 4.91, 19.66], [-2.16, 3.75, 6.78], [-6.49, 1.25, 8.29], [-2.16, -1.25, 10.61], [0.0, 7.5, 12.1], [-6.49, 1.25, 14.36], [-2.16, 6.25, 15.9], [-2.17, 3.75, 18.13], [-0.01, 5.17, 19.66], [-0.01, 5.69, 31.94], [-1.58, 0.9, 31.94], [-4.94, 4.65, 31.94], [-0.01, 2.96, 31.94], [-3.94, 2.27, 31.94], [-2.57, 6.02, 31.94], [-4.34, -0.0, 30.76], [-2.17, 3.75, 30.76], [-0.01, 1.81, 29.57], [-4.94, 2.84, 29.57], [-1.58, 6.59, 29.57], [-0.01, 4.54, 29.57], [-2.57, 1.48, 29.57], [-3.94, 5.23, 29.57], [-2.17, 3.75, 28.39], [-4.34, -0.0, 28.39], [-0.01, 5.69, 27.21], [-1.58, 0.9, 27.21], [-4.94, 4.65, 27.21], [-0.01, 2.96, 27.21], [-3.94, 2.27, 27.21], [-2.57, 6.02, 27.21], [-4.34, 0.0, 25.93], [-2.17, 3.75, 25.93], [-0.01, 1.81, 24.73], [-4.94, 2.84, 24.73], [-1.58, 6.59, 24.73], [-0.01, 4.53, 24.73], [-2.58, 1.48, 24.73], [-3.93, 5.23, 24.73], [-2.17, 3.75, 23.39], [-4.34, -0.0, 23.39], [-0.01, 5.59, 22.39], [-1.65, 0.95, 22.39], [-4.85, 4.7, 22.39], [-0.01, 2.9, 22.22], [-3.99, 2.3, 22.22], [-2.52, 6.05, 22.22], [-4.34, 0.0, 20.87], [-2.17, 3.75, 20.87]], "largest_force_eV_per_A": 0.061}, "notes_on_the_results": {"warnings": ["Sb has few states at its Fermi level, which its faces, strain or doping can therefore move, and it's calculated without spin–orbit coupling."]}, "run_times": ["structure search with the learned potential PET-MAD and D3 (64 atoms): 120 s on 16 vCPUs (AMD EPYC).", "r²SCAN+rVV10 relaxation of a slab in our DFT code, 7 runs (24 to 64 atoms): 66 to 2,643 s each on 16 vCPUs (Intel Xeon).", "r²SCAN+rVV10 single point of a slab in our DFT code, 6 runs (40 to 64 atoms): 88 to 522 s each on 60 vCPUs (AMD EPYC, Intel Xeon).", "r²SCAN+rVV10 single point of a slab in our DFT code (24 atoms): 93 s on 16 vCPUs (Intel Xeon)."]}